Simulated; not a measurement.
{"formula": "ZrNb2Ru3", "space_group": "Cmmm", "property": "Mössbauer parameters", "of": {"nucleus": "99Ru"}, "method": {"name": "r²SCAN", "program": "dft", "known_error": "In our tests its isomer shifts missed 11 measured ones by 0.06 mm/s on average, of a range of 1.9."}, "notes": ["The parameters are for atoms at rest. Velocities are for the γ ray of 89.4 keV. The coupling is eQVzz, for the excited level's tabulated quadrupole moment Q of +231 mb (Stone, IAEA, INDC(NDS)-0833, 2021). A site's number counts its element's sites in the structure's order.", "The hyperfine field rests on the calculated magnetic order, leaves out its orbital and dipolar parts, which can be as large, and isn't given as a value. In our tests on two oxides, with parallel spins, it was 0.9 and 2.9 times the measured one.", "The isomer shift is against Ru metal, from the density at the nucleus by a straight line that is fitted to the measured shifts of 11 sites. Four of those are complex ions, which we calculated in salts of our own choice. We haven't compared this nucleus's calculated couplings with measured ones.", "The gradients are those of the magnetic state, whose order, uneven filling of the orbitals or slight distortion can give a site a gradient or an asymmetry that the structure's symmetry forbids."], "caution": "The crystal's structure or ground state is in some doubt; see the notes after the results.", "structure": {"cell": {"a": 4.513, "b": 13.569, "c": 3.188}, "sites": [["Zr", "2a", 0, 0, 0], ["Nb", "4i", 0, 0.3295, 0], ["Ru", "2c", 0.5, 0, 0.5], ["Ru", "4j", 0, 0.1676, 0.5]], "relaxed_in": "r²SCAN", "starting_structure": "a calculated one from the Alexandria database"}, "values": {"sites": {"Ru1": {"isomer_shift_mm_per_s": -0.04, "quadrupole_coupling_mm_per_s": 0.21, "Vzz_1e21_V_per_m2": 2.75, "asymmetry": 0.67, "Vzz_axis": "along a", "contact_hyperfine_field_T": null}, "Ru2": {"isomer_shift_mm_per_s": 0.02, "quadrupole_coupling_mm_per_s": -0.12, "Vzz_1e21_V_per_m2": -1.53, "asymmetry": 0.66, "Vzz_axis": "along a", "contact_hyperfine_field_T": null}}, "mean_isomer_shift_mm_per_s": 0.0}, "ground_state": {"method": "r²SCAN", "program": "dft", "energy_above_hull_meV_per_atom": 74, "magnetic_order": "ferromagnetic"}, "notes_on_the_results": {"notes": ["At Ru1 the calculation gives a contact hyperfine field of −1.1 T, counted as positive along the crystal's net spin moment.", "At Ru2 the calculation gives a contact hyperfine field of −0.1 T, counted as positive along the crystal's net spin moment.", "By Löwdin's projections, Ru1's d orbitals hold 7.38 electrons, and dxy + dx²−y² − (dxz + dyz)/2 − dz² is −0.07, with z along the axis of Vzz; Ru2's d orbitals hold 7.34 electrons, and dxy + dx²−y² − (dxz + dyz)/2 − dz² is +0.03, with z along the axis of Vzz. These counts move charge from anions to cations, so they compare only between sites with like neighbours, and to about 0.03 electron. A positive imbalance makes Vzz more positive, but uneven p orbitals, which aren't counted, often outweigh it.", "The remaining notes are on the crystal's structure and ground state.", "DFT often gives a metal weak moments that the real one lacks, so this one's may not be real.", "The ground state leaves out spin–orbit coupling, which is strong on Ru, and can change or remove the moments, and with them the order and any gap."]}, "run_times": {"this_property": ["r²SCAN single point with electric field gradients, 2 runs (6 atoms, spin-polarised): 34 s (1,920 k-points) and 88 s (3,888 k-points) on 16 vCPUs.", "r²SCAN single point (6 atoms, 960 k-points, spin-polarised): 61 s on 4 vCPUs (AMD EPYC).", "Together these used 37 vCPU-minutes."]}}